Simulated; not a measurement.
{"formula": "BaInSb", "space_group": "Pnma", "property": "electric field gradients and quadrupole couplings", "method": {"name": "r²SCAN+rVV10", "program": "dft", "known_error": "In our tests on 74 crystals, 83 quadrupole couplings of various elements lay typically 10% from the measured ones, and within 25% four times in five, though small ones can be far off."}, "notes": ["The gradients are for atoms at rest. Vzz is the tensor's principal value of largest size. A coupling is the size of eQVzz/h, for the isotope's tabulated quadrupole moment Q (Stone, IAEA, INDC(NDS)-0833, 2021).", "Spin–orbit coupling is left out, which can move the gradients at and beside In and Sb. In our tests it moved some heavy elements' by next to nothing, and Bi's in Bi₂Se₃ by over half."], "caution": "Some of these results are doubtful; see the notes after them.", "structure": {"cell": {"a": 8.325, "b": 5.221, "c": 9.977}, "sites": [["Ba", "4c", 0.1358, 0.25, 0.1675], ["In", "4c", 0.4923, 0.25, 0.9318], ["Sb", "4c", 0.1539, 0.25, 0.8255]], "relaxed_in": "r²SCAN+rVV10", "starting_structure": "a calculated one from the Alexandria database"}, "values": {"sites": {"Ba": {"Vzz_1e21_V_per_m2": 6.96, "asymmetry": 0.09, "isotope": "137Ba", "quadrupole_coupling_size_MHz": 39.7, "highest_NQR_line_MHz": 19.9}, "In": {"Vzz_1e21_V_per_m2": 9.9, "asymmetry": 0.36, "isotope": "115In", "quadrupole_coupling_size_MHz": 185, "highest_NQR_line_MHz": 30.5}, "Sb": {"Vzz_1e21_V_per_m2": 28.1, "asymmetry": 0.42, "Vzz_axis": "at 16° to its shortest bond (to In)", "isotope": "121Sb", "quadrupole_coupling_size_MHz": 370, "highest_NQR_line_MHz": 107}}}, "ground_state": {"method": "r²SCAN+rVV10", "program": "dft", "energy_above_hull_meV_per_atom": 0, "magnetic_order": "none"}, "notes_on_the_results": {"notes": ["By Löwdin's projections, Sb's p orbital along the axis of Vzz holds 1.04 electrons, and the two across it 1.36 each on average. These counts move charge from anions to cations, so they compare only between sites with like neighbours, and to about 0.03 electron. In our tests such counts followed large changes of a gradient, but not always those of about 10%.", "At Ba and In, a coarser mesh of k-points may change the gradient by up to a quarter, or by 0.04 × 10²¹ V/m² where it is small."]}, "run_times": {"this_property": ["r²SCAN+rVV10 single point with electric field gradients, 2 runs (12 atoms): 19 s (224 k-points) and 26 s (450 k-points) on 16 vCPUs (AMD EPYC).", "r²SCAN+rVV10 single point (12 atoms, 224 k-points): 22 s on 16 vCPUs (AMD EPYC).", "Together these used 18 vCPU-minutes."]}}